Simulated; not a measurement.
{"material": "amorphous SiO₂/largely crystalline HfO₂ with an oxide layer of 75% Po and 25% Lu", "family": "dipole layers between amorphous silica and largely crystalline hafnia", "design": {"dopant": "Lu", "codopant": "Po", "share": 75}, "added_cations_1e14_per_cm2": {"Lu": 1.81, "Po": 5.44}, "method": "Learned potentials made this structure. NEP89 quenched the two films, and PET-MAD relaxed them, and then, with every mass set to 25 u, melted the middle of the stack at 5000 K, held it at 3200 K for 4.5 ps, cooled it to 1400 K in 9 ps and then to 100 K, and relaxed it. r²SCAN at 500 eV (PAW, Γ point, dipole correction) then relaxed it for up to 12 steps, towards 0.12 eV/Å. Atoms tagged 0 stayed where the potentials put them, and those tagged 2 moved as one body. The undoped stacks' and crystalline oxides' values were calculated beforehand in the DFT code, with the same PAW files. A threshold shift is the vacuum step of a blank, which is the same stack with a layer of HfO₂, less this stack's.", "check_against_measurements": "This method missed its check: for six elements, differences between mean shifts were 0.32 V off, where 0.25 was allowed and predicting no change gives 0.44. That supports a large change's direction, and not its size. The other quantities are unchecked. No measured shift was compared for Lu. No measured shift was compared for Po.", "limits": "There is no silicon channel, gate metal or fixed charge, and the layer was put at the interface by hand. The potentials have no explicit long-range electrostatics. PET-MAD's energies favour large dipoles more than r²SCAN's do, so it probably exaggerates differences between layers. The slab's free faces can set its gap. The melt's height is fixed by an assumed volume for each oxide, which the added thickness mostly repeats.", "note": "This is one small glass. Its step scatters from glass to glass by 0.6 to 1.2 V, depending on the layer, so only the mean of many is a prediction. A state's shares are as the DFT code divides it among the atoms, and another division would give other shares.", "zero_of_the_shifts": "The blank only adds HfO₂ to HfO₂, which should shift nothing, yet its vacuum step lies 0.26 ± 0.05 V from that of the stack with no layer, for an unknown cause. So the zero of these shifts is unsure by about that much, and those from the blank were mostly more negative than the measured ones.", "threshold_shift_of_all_cells_V": {"mean": -0.796, "standard_error": 0.071, "cells": 125, "mean_from_the_stack_with_no_layer": -0.527}, "r2SCAN": {"vacuum_step_hafnia_less_silica_eV": 0.106, "slab_gap_eV": 2.881, "highest_filled_state_shares": {"Si": 0.0, "O": 0.89, "Hf": 0.02, "Po": 0.05, "Lu": 0.03}, "lowest_empty_state_shares": {"Si": 0.01, "O": 0.47, "Hf": 0.01, "Po": 0.5, "Lu": 0.01}, "threshold_shift_V": -1.068, "largest_force_left_eV_per_angstrom": 0.068, "dopants": {"Lu": {"effective_coordination_number": 5.01, "oxygen_bond_angstrom": 2.186, "share_of_its_oxygens_on_Si": 0.3, "share_of_its_oxygens_on_Hf": 0.5}, "Po": {"effective_coordination_number": 3.51, "oxygen_bond_angstrom": 2.065, "share_of_its_oxygens_on_Si": 0.26, "share_of_its_oxygens_on_Hf": 0.47}}, "Si_O_Si_bridges": 45, "oxygens_on_one_Si": 6, "O_O_bonds": 0}, "structure_from_the_learned_potentials": {"cell_angstrom": [10.5, 10.5, 29.0], "elements": "Si O Si O O Si Si O Si O O O O Si O Si O O O O Si O Si O O Si Si Si O O O O Si O O Si O O O Si O O O Si O Si O O O O O O O Si Si O O O O O O O Si Si Si O Si O O Si O O Hf Hf Hf Hf Hf O O O Hf Hf O Hf Hf O O O O O O Hf O O O O O O Hf Hf O Hf O O O O O O Hf O O O Hf O Hf O Hf Hf O O O O O Hf O Hf O O O O O Hf Hf O Hf Hf O O O O O O O O O O Po O Po O Po Po O O O O O O O O Lu Po O Po O O Lu", "tags": "11110010100100000000010111100001010100101010001010110011000111111111001122212222211122112112121211111212111212122212112122121212122112212111212211111111111111111111111", "positions_angstrom": [[7.918, 5.21, 8.468], [3.958, 1.784, 9.527], [0.513, 3.121, 13.32], [1.322, 9.816, 12.236], [0.617, 8.298, 5.497], [5.634, 7.336, 8.177], [7.765, 4.542, 11.458], [6.863, 6.361, 8.627], [1.458, 0.813, 11.582], [8.092, 10.269, 7.573], [0.619, 5.64, 5.632], [9.982, 6.326, 15.066], [3.835, 1.949, 5.006], [0.667, 4.243, 6.462], [4.625, 6.351, 7.351], [8.202, 0.136, 5.978], [4.425, 3.103, 7.248], [7.179, 9.641, 5.166], [0.771, 4.534, 8.061], [8.822, 2.155, 8.207], [4.677, 1.736, 8.086], [8.013, 4.43, 9.861], [8.435, 2.931, 6.84], [4.581, 9.987, 10.874], [6.382, 5.178, 11.912], [2.585, 2.586, 15.632], [4.313, 1.106, 10.946], [1.352, 7.004, 6.092], [7.817, 1.752, 5.855], [5.42, 7.312, 5.005], [9.778, 3.491, 6.14], [0.581, 8.627, 10.037], [3.579, 0.453, 5.649], [0.811, 4.522, 12.505], [2.006, 3.444, 6.03], [3.813, 8.746, 10.153], [9.753, 10.49, 5.498], [1.272, 7.04, 7.726], [2.999, 1.31, 11.864], [5.799, 8.831, 5.571], [5.68, 1.72, 11.517], [2.869, 7.014, 5.544], [4.969, 7.812, 9.563], [7.788, 0.97, 8.621], [6.238, 1.427, 8.41], [0.658, 9.84, 5.994], [8.975, 5.508, 12.005], [2.009, 0.063, 5.44], [9.278, 6.053, 8.147], [0.725, 9.852, 7.603], [7.88, 0.764, 10.242], [0.48, 1.908, 12.21], [3.978, 0.544, 7.227], [3.627, 3.347, 5.852], [1.286, 8.366, 11.504], [1.195, 0.634, 9.969], [5.976, 8.555, 7.164], [4.214, 4.76, 5.253], [7.401, 4.099, 7.363], [0.489, 5.876, 10.203], [0.524, 7.218, 12.333], [2.861, 9.322, 8.99], [0.06, 5.748, 11.773], [0.336, 5.98, 8.606], [7.305, 1.517, 11.597], [1.849, 2.903, 14.238], [1.295, 9.758, 9.089], [10.301, 0.064, 14.588], [4.566, 9.791, 5.088], [4.319, 6.324, 5.748], [7.934, 2.975, 11.904], [2.81, 6.277, 14.125], [6.884, 4.375, 22.463], [9.471, 2.622, 23.562], [4.221, 9.624, 23.555], [2.668, 4.322, 18.696], [9.473, 9.621, 23.559], [8.324, 0.875, 23.987], [5.475, 6.122, 21.979], [2.753, 6.124, 22.174], [1.637, 4.375, 22.466], [5.194, 6.19, 19.833], [4.114, 4.374, 20.142], [10.361, 2.492, 19.821], [9.47, 6.12, 23.561], [5.515, 4.377, 23.938], [3.8, 6.034, 18.278], [1.42, 4.46, 20.346], [0.265, 7.877, 23.928], [4.176, 8.13, 19.588], [6.626, 4.374, 20.348], [1.638, 7.875, 22.458], [2.08, 7.841, 16.41], [8.323, 4.375, 23.99], [1.741, 9.635, 18.482], [0.264, 4.37, 23.936], [9.777, 8.775, 18.032], [1.324, 0.865, 20.324], [2.514, 7.692, 18.472], [2.59, 0.984, 18.588], [4.109, 0.765, 19.936], [6.886, 7.87, 22.46], [7.54, 4.573, 16.549], [2.75, 2.627, 22.178], [6.642, 0.986, 20.269], [1.35, 2.652, 18.508], [6.599, 6.163, 18.48], [0.226, 2.617, 21.98], [5.223, 2.621, 19.905], [8.005, 6.12, 22.168], [6.929, 9.646, 18.428], [5.472, 2.633, 21.978], [6.888, 0.874, 22.46], [2.75, 9.625, 22.166], [0.079, 9.521, 19.773], [5.514, 0.876, 23.927], [7.78, 1.078, 18.072], [5.487, 9.699, 19.847], [8.324, 7.867, 23.987], [9.116, 6.048, 18.386], [8.0, 2.626, 22.173], [3.074, 7.878, 23.985], [9.362, 0.644, 19.53], [4.221, 2.626, 23.564], [1.418, 7.725, 20.232], [1.635, 0.874, 22.46], [3.937, 2.668, 18.238], [3.074, 0.873, 23.986], [1.301, 5.959, 18.239], [0.223, 9.626, 21.974], [5.515, 7.875, 23.931], [7.982, 7.783, 18.656], [7.913, 4.436, 18.696], [3.074, 4.378, 23.995], [4.222, 6.125, 23.564], [10.478, 6.052, 19.886], [5.473, 9.62, 21.971], [9.023, 2.731, 18.239], [9.375, 4.3, 20.18], [6.599, 7.901, 20.354], [0.23, 6.12, 21.981], [9.337, 7.856, 20.236], [0.264, 0.87, 23.934], [7.997, 9.622, 22.178], [2.87, 7.951, 11.224], [5.632, 7.253, 13.945], [3.704, 10.331, 15.525], [7.625, 0.606, 12.901], [9.773, 9.046, 15.81], [9.713, 3.123, 14.224], [1.539, 5.988, 15.678], [4.657, 5.621, 13.215], [2.723, 3.982, 16.444], [4.18, 10.278, 17.439], [5.402, 4.582, 14.708], [6.488, 2.805, 18.353], [2.078, 1.24, 16.426], [7.052, 1.776, 16.149], [8.222, 8.477, 14.052], [8.738, 0.125, 16.549], [8.628, 1.404, 14.725], [7.92, 6.085, 15.212], [5.645, 10.046, 14.723], [6.54, 9.048, 13.201], [4.104, 1.942, 15.261], [7.867, 7.644, 16.511], [5.644, 3.235, 16.38]]}, "structure_after_r2SCAN": {"cell_angstrom": [10.5, 10.5, 29.0], "elements": "Si O Si O O Si Si O Si O O O O Si O Si O O O O Si O Si O O Si Si Si O O O O Si O O Si O O O Si O O O Si O Si O O O O O O O Si Si O O O O O O O Si Si Si O Si O O Si O O Hf Hf Hf Hf Hf O O O Hf Hf O Hf Hf O O O O O O Hf O O O O O O Hf Hf O Hf O O O O O O Hf O O O Hf O Hf O Hf Hf O O O O O Hf O Hf O O O O O Hf Hf O Hf Hf O O O O O O O O O O Po O Po O Po Po O O O O O O O O Lu Po O Po O O Lu", "tags": "11110010100100000000010111100001010100101010001010110011000111111111001122212222211122112112121211111212111212122212112122121212122112212111212211111111111111111111111", "positions_angstrom": [[7.943, 5.233, 8.439], [3.996, 1.808, 9.542], [0.654, 3.169, 13.293], [1.368, 9.843, 12.218], [0.617, 8.298, 5.497], [5.634, 7.336, 8.177], [7.862, 4.546, 11.405], [6.863, 6.361, 8.627], [1.527, 0.837, 11.573], [8.092, 10.269, 7.573], [0.619, 5.64, 5.632], [10.202, 6.29, 15.056], [3.835, 1.949, 5.006], [0.667, 4.243, 6.462], [4.625, 6.351, 7.351], [8.202, 0.136, 5.978], [4.425, 3.103, 7.248], [7.179, 9.641, 5.166], [0.771, 4.534, 8.061], [8.822, 2.155, 8.207], [4.677, 1.736, 8.086], [8.16, 4.463, 9.815], [8.435, 2.931, 6.84], [4.623, 9.998, 10.831], [6.468, 5.173, 11.795], [2.793, 2.606, 15.548], [4.379, 1.114, 10.95], [1.352, 7.004, 6.092], [7.817, 1.752, 5.855], [5.42, 7.312, 5.005], [9.778, 3.491, 6.14], [0.605, 8.66, 10.037], [3.579, 0.453, 5.649], [0.943, 4.552, 12.444], [2.006, 3.444, 6.03], [3.836, 8.76, 10.138], [9.753, 10.49, 5.498], [1.272, 7.04, 7.726], [3.071, 1.309, 11.876], [5.799, 8.831, 5.571], [5.752, 1.701, 11.539], [2.869, 7.014, 5.544], [4.986, 7.81, 9.564], [7.788, 0.97, 8.621], [6.238, 1.427, 8.41], [0.658, 9.84, 5.994], [9.059, 5.488, 12.019], [2.009, 0.063, 5.44], [9.287, 6.086, 8.076], [0.725, 9.852, 7.603], [7.902, 0.739, 10.228], [0.566, 1.953, 12.186], [3.978, 0.544, 7.227], [3.627, 3.347, 5.852], [1.324, 8.393, 11.496], [1.264, 0.658, 9.956], [5.976, 8.555, 7.164], [4.214, 4.76, 5.253], [7.401, 4.099, 7.363], [0.49, 5.913, 10.179], [0.575, 7.239, 12.324], [2.883, 9.314, 8.964], [0.132, 5.764, 11.764], [0.331, 5.986, 8.59], [7.385, 1.52, 11.593], [2.002, 2.958, 14.184], [1.325, 9.776, 9.082], [10.579, 0.12, 14.612], [4.566, 9.791, 5.088], [4.319, 6.324, 5.748], [8.021, 2.979, 11.842], [2.984, 6.203, 14.1], [7.157, 4.352, 22.374], [9.744, 2.599, 23.472], [4.494, 9.602, 23.465], [2.938, 4.309, 18.624], [9.746, 9.599, 23.47], [8.597, 0.853, 23.898], [5.748, 6.1, 21.889], [3.026, 6.101, 22.085], [1.91, 4.352, 22.376], [5.47, 6.165, 19.75], [4.382, 4.345, 20.056], [10.638, 2.472, 19.742], [9.743, 6.098, 23.472], [5.788, 4.355, 23.849], [4.068, 6.02, 18.199], [1.687, 4.446, 20.253], [0.537, 7.854, 23.838], [4.453, 8.133, 19.469], [6.895, 4.353, 20.255], [1.91, 7.853, 22.368], [2.317, 7.814, 16.322], [8.596, 4.352, 23.9], [2.007, 9.626, 18.373], [0.537, 4.348, 23.846], [10.059, 8.76, 17.928], [1.592, 0.841, 20.224], [2.788, 7.695, 18.384], [2.859, 0.969, 18.496], [4.389, 0.742, 19.816], [7.159, 7.847, 22.37], [7.802, 4.541, 16.464], [3.023, 2.604, 22.088], [6.922, 0.973, 20.153], [1.626, 2.639, 18.432], [6.867, 6.128, 18.394], [0.499, 2.594, 21.89], [5.496, 2.604, 19.821], [8.278, 6.098, 22.078], [7.197, 9.611, 18.361], [5.744, 2.61, 21.889], [7.16, 0.852, 22.37], [3.023, 9.603, 22.077], [0.354, 9.504, 19.69], [5.786, 0.854, 23.837], [8.026, 1.06, 18.042], [5.767, 9.669, 19.784], [8.597, 7.845, 23.898], [9.392, 6.028, 18.29], [8.273, 2.604, 22.084], [3.347, 7.856, 23.895], [9.628, 0.617, 19.444], [4.494, 2.604, 23.475], [1.693, 7.708, 20.126], [1.908, 0.852, 22.371], [4.216, 2.661, 18.122], [3.347, 0.85, 23.896], [1.571, 5.94, 18.136], [0.496, 9.603, 21.885], [5.788, 7.852, 23.841], [8.241, 7.754, 18.575], [8.193, 4.408, 18.614], [3.346, 4.355, 23.906], [4.495, 6.103, 23.474], [10.745, 6.035, 19.803], [5.746, 9.598, 21.882], [9.298, 2.695, 18.151], [9.648, 4.279, 20.086], [6.864, 7.864, 20.26], [0.503, 6.097, 21.891], [9.606, 7.84, 20.143], [0.537, 0.847, 23.844], [8.27, 9.599, 22.088], [2.9, 7.973, 11.213], [5.729, 7.274, 13.738], [3.893, 10.376, 15.402], [7.777, 0.62, 12.869], [10.004, 9.065, 15.767], [9.851, 3.196, 14.191], [1.739, 5.958, 15.679], [4.788, 5.577, 13.171], [2.947, 3.996, 16.368], [4.41, 10.295, 17.272], [5.65, 4.644, 14.656], [6.763, 2.793, 18.27], [2.302, 1.258, 16.334], [7.242, 1.76, 16.046], [8.387, 8.505, 13.988], [8.898, 0.08, 16.477], [8.836, 1.396, 14.677], [8.167, 6.061, 15.18], [5.812, 9.994, 14.641], [6.724, 9.037, 13.136], [4.299, 1.976, 15.11], [8.086, 7.609, 16.441], [5.865, 3.224, 16.313]]}, "run_times": ["melt and quench of 2 cells with the learned potential PET-MAD, 64 runs (167 atoms): 2,198 to 5,566 s each on 4 vCPUs (AMD EPYC, Intel Xeon).", "r²SCAN relaxation, 126 runs (167 atoms): 464 to 2,508 s each on 16 vCPUs (AMD EPYC, Intel Xeon).", "HSE06 single point, 4 runs (167 atoms): 649 to 1,400 s each on 16 vCPUs (AMD EPYC, Intel Xeon)."]}